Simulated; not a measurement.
{"formula": "Ti3Fe2Ag", "space_group": "P4/mmm", "property": "orbital make-up of the electronic states", "method": {"name": "r²SCAN, with Löwdin's projections of the states", "program": "our DFT code", "known_error": "In our tests on 61 crystals, our DFT code and VASP agreed within 0.05 eV on a centre and 1 point on a share nine times in ten, but another choice of orbitals often changes a share by 10 to 60% of itself, and typically moves a centre by 0.1 eV, or by 0.3 for an early metal's d and 0.7 for a metal's p."}, "notes": ["Our DFT code projects the states on free atoms' orbitals, made orthogonal by Löwdin's method, and our own script averages over energy, so counts and shares are approximate.", "A shell's centre is the mean energy of the middle 80% of its filled states, over all its element's atoms, and its marks are the means around their 10% and 90% points. Its count includes its share of the bonds, so a formally empty shell has one too.", "Energies are from the Fermi level, and states are counted down to −12 eV, or −17 for Ti 3d. A shell may have gaps between its marks, so its centre is a mean and needn't be a level. Weight in a distant band can pull a mark far out, and the centre too.", "Densities of states are of both spins, and are converged to about 5%, except beside narrow peaks and in dips. Those at the Fermi level are averaged over about 0.1 eV, so beside a steep edge they take in its tail.", "The rest of the states lies in shells that aren't named, such as most elements' outer s, or in no orbital, as between the atoms. Most metals' empty p shells aren't projected on, so their neighbours' counts and shares take in part of that weight.", "The remaining notes are on the crystal's structure and ground state.", "r²SCAN puts the magnetic metals Cr, Fe and Co too low in energy beside many of their compounds, so one that has been made can seem unstable, most of all where that element is among its competing phases.", "r²SCAN can give a metal moments that are too large, or that the real one lacks, and can choose the wrong order."], "structure": {"cell": {"a": 2.998, "c": 9.814}, "sites": [["Ti", "1a", 0, 0, 0], ["Ti", "2g", 0, 0, 0.2981], ["Fe", "2h", 0.5, 0.5, 0.1562], ["Ag", "1d", 0.5, 0.5, 0.5]], "relaxed_in": "r²SCAN", "starting_structure": "a guess, made by putting other elements into a known structure and scaling its cell"}, "values": {"filled_shells": {"Ti 3d": {"electrons_per_atom": 2.9, "centre_eV": -1.97, "lower_mark_eV": -4.0, "upper_mark_eV": -0.5}, "Fe 3d": {"electrons_per_atom": 6.9, "centre_eV": -2.12, "lower_mark_eV": -3.4, "upper_mark_eV": -0.8}, "Ag 4d": {"electrons_per_atom": 9.7, "centre_eV": -5.4, "lower_mark_eV": -6.1, "upper_mark_eV": -4.3}}, "states_at_the_fermi_level_per_eV_per_atom": 0.59, "mean_states_per_eV_per_atom_in_ranges_from_the_fermi_level": {"−1.5 to 0 eV": 0.91, "−0.3 to 0 eV": 0.69, "0 to 0.3 eV": 0.65, "0 to 1.5 eV": 1.03}, "shares_at_the_fermi_level_percent": {"Ti 3d": 53, "Fe 3d": 21, "Ag 4d": 2, "the rest": 24}, "states_at_the_fermi_level_per_eV_per_atom_of_its_element": {"Ti 3d": 0.63, "Fe 3d": 0.36, "Ag 4d": 0.068}}, "ground_state": {"method": "r²SCAN", "program": "our DFT code", "energy_above_hull_meV_per_atom": 51, "magnetic_order": "antiferromagnetic"}, "notes_on_the_results": {"notes": ["Within 1.5 eV of the Fermi level the density of states, per eV and atom and averaged over about 0.1 eV, is highest (1.47) at the lower end of that range. Within 1.5 eV of the Fermi level it is lowest (0.59) at the Fermi level."]}, "run_times": {"this_property": ["Our DFT code, r²SCAN single point with density of states (12 atoms, 432 k-points, 1,936-point k-mesh for the density of states, spin-polarised): 81 s on 16 vCPUs (AMD EPYC)."]}}